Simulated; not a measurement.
{"formula": "Y2Ga3Ge2", "space_group": "C2/m", "property": "optical response and colour of a metal", "method": {"name": "r²SCAN", "program": "dft", "known_error": "In our tests on 21 metals, its reflectance near 633 nm missed the measured one by 4 percentage points in the median, but by 19 to 28 in copper, TiN and AuAl₂, and in an earlier test by 38 in VN."}, "notes": ["The spectrum is that of independent particles, without local fields or spin–orbit coupling. The free electrons' damping isn't calculated, but taken as 0.1 eV. The transitions between bands are smeared by 0.1 eV, and their lifetimes, which would smooth peaks and dips, are left out.", "A reflectance is a flat surface's at normal incidence, and the colour is that of its mirror reflection in daylight. They and ε are means over polarisations. The film is free-standing and has that mean ε, and the sunlight is AM1.5G. The sphere is far smaller than the wavelength, and a value for a range is a mean over photon energy.", "The lowest plasmon is taken as the first energy at which ε₁ rises through zero with an ε₂ under 2, or under 5 if that zero is sharp. The strongest peak of energy loss can lie far higher. Over 8 eV ε₁ often grazes zero, so the plasmon can be many eV wide, and another zero could have counted. Its energy hasn't been tested against measurement."], "values": {"unscreened_plasma_energy_of_free_electrons_eV": 4.61, "least_unscreened_plasma_energy_over_polarisations_eV": 4.18, "polarisation_of_plasmon_and_onset": "in the direction in which the crystal conducts best", "lowest_plasmon_eV": 14.72, "interband_onset_eV": null, "reflectance_percent": {"450 nm": 61, "550 nm": 62, "633 nm": 62, "650 nm": 62}, "permittivity_at_633_nm": {"ε1": -3.5, "ε2": 30}, "interband_ε2": {"0.5 eV": 57, "0.75 eV": 45, "1 eV": 45, "1.25 eV": 40, "1.5 eV": 37, "2 eV": 29, "3 eV": 18, "5 eV": 7.9}, "plasmonic_quality_−ε1/ε2_at_633_nm": 0.12, "colour_CIELAB": {"L*": 83, "a*": 0, "b*": 0, "C*": 0}, "sunlight_absorbed_by_an_opaque_piece_percent": 36, "daylight_through_a_10_nm_film_percent": 15, "width_of_hyperbolic_range_eV": 0.0, "absorption_of_a_small_sphere_in_water_um2_per_um3": {"400 to 700 nm": 11, "700 to 1350 nm": 3.7}, "mean_interband_ε2_from_800_to_2500_nm": 43}, "structure": {"cell": {"a": 10.368, "b": 4.064, "c": 6.768, "beta": 100.98}, "sites": [["Y", "4i", 0.3848, 0, 0.693], ["Ga", "2a", 0, 0, 0], ["Ga", "4i", 0.3013, 0, 0.1296], ["Ge", "4i", 0.1001, 0, 0.6327]], "relaxed_in": "r²SCAN", "starting_structure": "a calculated one from the Alexandria database"}, "ground_state": {"method": "r²SCAN", "program": "dft", "energy_above_hull_meV_per_atom": 65, "magnetic_order": "none"}, "notes_on_the_results": {"notes": ["The free electrons' plasma energy is 4.61 eV (5.0 at 34° from a, 4.6 along b and 4.2 at 23° from c). The plasmon is given for light polarised in the direction in which the crystal conducts best. That polarisation's ε₁ first rises through zero at 0.78 eV, but with an ε₂ of 47 that is too damped to count as a plasmon. The lowest zero that is sharp, or has little loss, is the plasmon at 14.72 eV.", "For light polarised in the direction in which the crystal conducts best, the ε₂ of the transitions between bands is already over 1 at 0.3 eV, the lowest energy that is looked at, so no onset is given. A clear window, in which it stays under 1 just above the plasmon, is looked for only where the plasmon lies under 5 eV.", "At 633 nm, by axis, ε is −9.2 + 33i at 29° from a, −2.7 + 25i along b and 1.4 + 31i at 18° from c. Depending on the polarisation, the reflectance runs from 59 to 66%, a contrast of 7 points.", "The absorption of a small sphere of it in water has no strong, clear peak between 0.5 and 5 eV, but rises to 63 μm² per μm³ by 5 eV. The sphere's plasmon needs ε₁ near −3.5 and a small ε₂.", "From 0.78 eV to 2.09 eV, ε₁ is negative for one polarisation and positive for another. But to count as hyperbolic it has to be larger in size than ε₂ in both, and no such range is 0.05 eV wide. Within that stretch it comes nearest at 0.88 eV, where ε is −7.1 + 46i along b and 7.6 + 49i at 38° from a."]}, "run_times": {"this_property": ["r²SCAN single point with independent-particle optics (7 atoms, 512 k-points, 256-point k-mesh for the optics, 96 bands, k·p interpolation between the k-points): 94 s on 4 vCPUs (AMD EPYC)."]}}